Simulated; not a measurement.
{"formula": "Ba2SrV2O8", "space_group": "R-3m", "property": "band gap", "method": {"name": "HSE06, without phonons or spin–orbit coupling, but for the values that name the coupling", "program": "dft"}, "notes": ["HSE06's band edges were sought on its k-mesh, at points where the ground state's bands lie at or near their edges, and where its own levels pointed to a narrower gap. So a place that symmetry doesn't fix is usually taken from those bands, and is only rough.", "Coordinates of k are in the reciprocal axes of the conventional cell."], "caution": "The crystal's structure or ground state is in some doubt; see the notes after the results.", "structure": {"cell": {"a": 5.742, "c": 21.05}, "sites": [["Ba", "6c", 0, 0, 0.2033], ["Sr", "3a", 0, 0, 0], ["V", "6c", 0, 0, 0.4037], ["O", "6c", 0, 0, 0.3237], ["O", "18h", 0.163, 0.837, 0.5694]], "relaxed_in": "r²SCAN", "starting_structure": "a calculated one from the Open Quantum Materials Database"}, "values": {"band_gap_eV": 5.38, "gap_type": "indirect", "valence_top_at": "zone-boundary point k = (0, 0, 1.5)", "conduction_bottom_at": "zone-boundary point k = (0.5, 0, 0.5)", "least_direct_gap_eV": 5.56, "least_direct_gap_at": "near k = (0.35, 0, 1.01)", "band_gap_with_spin_orbit_eV": 5.37}, "ground_state": {"method": "r²SCAN", "program": "dft", "energy_above_hull_meV_per_atom": 16, "band_gap_eV": 4.18, "magnetic_order": "none"}, "notes_on_the_results": {"notes": ["The gap with spin–orbit coupling is HSE06's, less the 0.01 eV that the coupling takes from the gap in r²SCAN on this structure.", "The remaining notes are on the crystal's structure and ground state.", "Another structure of this formula, one from the Materials Project in space group R3m, lies 7 meV per atom below the crystal."], "on_the_method": {"known_error": "In our tests on 35 oxides of early transition metals to which it gave over 4 eV, HSE06's gap was always wider than the measured one, mostly an edge of absorption, by 1.0 eV on average."}}, "run_times": {"this_property": ["HSE06 single point with band energies (13 atoms, 36 k-points, bands at 3 k-points): 14 s on 16 vCPUs (AMD EPYC).", "r²SCAN+SOC single point with band energies (13 atoms, 4×4×4 k-mesh, with a search for the band edges over many further k-points): 9 s on 16 vCPUs (AMD EPYC).", "Together these used 6.1 vCPU-minutes.", "Of these, the runs added for a study of the band edges with spin–orbit coupling (methods run: r²SCAN+SOC) used 2.4 vCPU-minutes.", "A calculation may also rest on runs that weren't added for it."]}}